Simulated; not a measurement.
{"material": "amorphous SiO₂/largely crystalline HfO₂ with an oxide layer of 75% Li and 25% Ca", "family": "dipole layers between amorphous silica and largely crystalline hafnia", "design": {"dopant": "Li", "codopant": "Ca", "share": 25}, "added_cations_1e14_per_cm2": {"Ca": 1.81, "Li": 5.44}, "method": "Learned potentials made this structure. NEP89 quenched the two films, and PET-MAD relaxed them, and then, with every mass set to 25 u, melted the middle of the stack at 5000 K, held it at 3200 K for 4.5 ps, cooled it to 1400 K in 9 ps and then to 100 K, and relaxed it. r²SCAN at 500 eV (PAW, Γ point, dipole correction) then relaxed it for up to 12 steps, towards 0.12 eV/Å. Atoms tagged 0 stayed where the potentials put them, and those tagged 2 moved as one body. The undoped stacks' and crystalline oxides' values were calculated beforehand in the DFT code, with the same PAW files. A threshold shift is the vacuum step of a blank, which is the same stack with a layer of HfO₂, less this stack's.", "check_against_measurements": "This method missed its check: for six elements, differences between mean shifts were 0.32 V off, where 0.25 was allowed and predicting no change gives 0.44. That supports a large change's direction, and not its size. The other quantities are unchecked. No measured shift was compared for Ca. No measured shift was compared for Li.", "limits": "There is no silicon channel, gate metal or fixed charge, and the layer was put at the interface by hand. The potentials have no explicit long-range electrostatics. PET-MAD's energies favour large dipoles more than r²SCAN's do, so it probably exaggerates differences between layers. The slab's free faces can set its gap. The melt's height is fixed by an assumed volume for each oxide, which the added thickness mostly repeats.", "note": "This is one small glass. Its step scatters from glass to glass by 0.6 to 1.2 V, depending on the layer, so only the mean of many is a prediction. A state's shares are as the DFT code divides it among the atoms, and another division would give other shares.", "zero_of_the_shifts": "The blank only adds HfO₂ to HfO₂, which should shift nothing, yet its vacuum step lies 0.26 ± 0.05 V from that of the stack with no layer, for an unknown cause. So the zero of these shifts is unsure by about that much, and those from the blank were mostly more negative than the measured ones.", "threshold_shift_of_all_cells_V": {"mean": -0.872, "standard_error": 0.086, "cells": 127, "mean_from_the_stack_with_no_layer": -0.613}, "r2SCAN": {"vacuum_step_hafnia_less_silica_eV": -1.283, "slab_gap_eV": 4.126, "highest_filled_state_shares": {"Si": 0.02, "O": 0.94, "Hf": 0.02, "Li": 0.03, "Ca": 0.0}, "lowest_empty_state_shares": {"Si": 0.0, "O": 0.4, "Hf": 0.58, "Li": 0.0, "Ca": 0.0}, "threshold_shift_V": -0.318, "largest_force_left_eV_per_angstrom": 0.106, "dopants": {"Ca": {"effective_coordination_number": 5.21, "oxygen_bond_angstrom": 2.429, "share_of_its_oxygens_on_Si": 0.58, "share_of_its_oxygens_on_Hf": 0.67}, "Li": {"effective_coordination_number": 2.99, "oxygen_bond_angstrom": 1.954, "share_of_its_oxygens_on_Si": 0.8, "share_of_its_oxygens_on_Hf": 0.47}}, "Si_O_Si_bridges": 40, "oxygens_on_one_Si": 16, "O_O_bonds": 0}, "structure_from_the_learned_potentials": {"cell_angstrom": [10.5, 10.5, 28.0], "elements": "Si Si Si Si O Si O O O O O O O O Si O Si O O O O Si Si O Si O Si Si O Si O Si O O Si O O Si Si O Si O O O Si O Si O O O O O O O O Si O O O Si O O O O O O Si O O O Si O O O O Hf Hf Hf O O Hf O Hf O Hf O O Hf O O Hf Hf O O Hf Hf O O Hf Hf O O O O Hf O O Hf O Hf O O Hf O O O O O O O Hf O O O O Hf Hf O O O O O Hf Hf O O O O O O O O Hf Hf Li Ca Li O O Ca O O Li Li O Li Li", "tags": "1011010101001010100110011001000000101001000111001101111100101101010111101222222221111221111221211111112211122121212122121112112122111222121222221111111111111", "positions_angstrom": [[4.352, 8.43, 14.011], [0.029, 0.477, 6.361], [3.299, 2.36, 11.746], [1.241, 1.029, 9.925], [0.359, 4.674, 5.722], [8.762, 1.602, 10.58], [9.82, 3.483, 7.744], [7.85, 1.448, 11.875], [0.684, 6.24, 7.931], [5.548, 9.5, 13.783], [0.181, 1.954, 5.709], [3.672, 9.9, 8.013], [10.044, 7.497, 10.221], [10.15, 7.222, 5.733], [4.315, 4.072, 9.559], [7.643, 7.976, 5.811], [10.302, 6.142, 9.317], [6.54, 6.491, 7.609], [8.519, 3.264, 5.441], [5.024, 10.148, 10.502], [1.096, 8.59, 11.986], [5.299, 6.483, 8.621], [2.772, 0.63, 7.412], [3.251, 8.848, 15.122], [7.219, 8.418, 16.76], [7.267, 3.893, 7.663], [9.726, 9.904, 8.882], [1.951, 4.919, 10.999], [4.418, 3.445, 8.112], [9.18, 8.419, 6.237], [9.658, 9.838, 5.562], [4.358, 3.107, 6.542], [4.987, 6.878, 5.53], [2.139, 1.494, 8.64], [5.499, 3.006, 15.549], [1.559, 10.446, 6.569], [2.42, 6.324, 11.666], [0.732, 6.16, 6.301], [6.57, 6.749, 6.02], [5.29, 7.984, 9.194], [3.713, 6.039, 6.193], [9.44, 8.628, 7.856], [3.912, 6.239, 7.797], [4.463, 2.951, 10.716], [4.256, 9.232, 9.446], [10.135, 6.53, 12.823], [8.556, 4.02, 8.618], [9.779, 0.637, 7.806], [3.587, 8.562, 12.552], [9.033, 8.746, 12.553], [2.232, 6.563, 5.8], [10.418, 1.78, 10.525], [5.393, 5.294, 9.727], [6.28, 7.103, 16.599], [8.28, 2.968, 9.815], [10.146, 7.789, 11.844], [7.074, 5.351, 5.37], [8.817, 5.601, 8.941], [6.155, 3.765, 14.236], [9.993, 3.36, 6.133], [0.462, 5.088, 10.379], [2.322, 1.117, 11.154], [3.708, 4.437, 5.845], [0.678, 10.007, 9.624], [3.584, 1.677, 6.453], [2.267, 3.648, 11.989], [7.146, 3.866, 6.039], [2.83, 4.663, 9.681], [2.929, 8.463, 10.073], [8.585, 0.003, 9.914], [2.526, 7.931, 11.533], [5.812, 2.971, 5.808], [1.149, 2.772, 18.571], [0.774, 6.727, 22.577], [7.777, 6.726, 22.57], [4.277, 0.108, 21.099], [6.026, 2.772, 22.2], [7.776, 0.109, 21.101], [6.026, 4.243, 20.807], [9.528, 6.771, 20.614], [9.525, 2.772, 22.206], [4.74, 6.854, 14.186], [1.672, 8.397, 16.263], [7.415, 2.765, 18.558], [9.756, 9.817, 18.022], [6.028, 6.77, 20.614], [9.527, 4.243, 20.816], [0.259, 5.05, 16.011], [2.415, 0.944, 16.75], [4.35, 5.468, 18.971], [9.196, 7.462, 14.429], [7.777, 5.357, 21.097], [7.772, 3.92, 22.627], [0.673, 5.637, 19.073], [0.777, 5.359, 21.102], [6.171, 5.786, 14.965], [2.1, 5.256, 16.716], [4.174, 1.667, 12.863], [0.787, 1.317, 15.729], [2.816, 1.676, 18.515], [4.645, 2.663, 18.44], [6.205, 1.673, 16.204], [2.523, 1.523, 20.617], [2.525, 9.496, 20.816], [9.652, 2.604, 18.61], [0.734, 0.099, 19.026], [0.261, 7.944, 17.906], [0.774, 0.11, 21.103], [6.028, 1.52, 20.617], [6.044, 4.227, 18.518], [2.522, 6.774, 20.619], [9.605, 1.311, 17.136], [4.276, 5.358, 21.098], [5.823, 4.367, 16.547], [4.278, 6.724, 22.573], [6.201, 9.642, 17.169], [9.525, 9.494, 20.811], [4.277, 3.917, 22.625], [4.372, 0.138, 18.965], [6.027, 9.492, 20.81], [6.192, 1.043, 18.228], [7.927, 0.186, 18.967], [9.082, 6.306, 16.223], [0.776, 1.477, 22.578], [0.714, 7.039, 15.178], [9.352, 6.42, 18.334], [2.526, 2.771, 22.203], [7.642, 6.409, 13.94], [7.775, 9.168, 22.627], [0.773, 9.169, 22.628], [7.634, 5.469, 19.0], [9.678, 4.346, 17.575], [2.506, 6.11, 18.462], [2.525, 8.022, 22.204], [4.277, 9.166, 22.627], [0.776, 3.92, 22.63], [8.21, 8.195, 18.063], [7.776, 1.477, 22.576], [3.008, 7.846, 17.752], [4.275, 1.475, 22.572], [2.526, 4.244, 20.814], [9.526, 1.523, 20.62], [6.027, 8.02, 22.2], [9.525, 8.021, 22.2], [6.327, 10.407, 15.279], [5.072, 8.259, 18.666], [3.349, 1.248, 14.512], [1.472, 0.812, 14.063], [8.076, 8.889, 15.475], [7.037, 9.803, 11.794], [3.949, 2.794, 15.405], [0.678, 3.333, 15.233], [4.282, 10.396, 12.196], [1.186, 10.449, 12.573], [0.246, 9.799, 16.159], [2.623, 3.882, 15.462], [6.198, 2.591, 12.568]]}, "structure_after_r2SCAN": {"cell_angstrom": [10.5, 10.5, 28.0], "elements": "Si Si Si Si O Si O O O O O O O O Si O Si O O O O Si Si O Si O Si Si O Si O Si O O Si O O Si Si O Si O O O Si O Si O O O O O O O O Si O O O Si O O O O O O Si O O O Si O O O O Hf Hf Hf O O Hf O Hf O Hf O O Hf O O Hf Hf O O Hf Hf O O Hf Hf O O O O Hf O O Hf O Hf O O Hf O O O O O O O Hf O O O O Hf Hf O O O O O Hf Hf O O O O O O O O Hf Hf Li Ca Li O O Ca O O Li Li O Li Li", "tags": "1011010101001010100110011001000000101001000111001101111100101101010111101222222221111221111221211111112211122121212122121112112122111222121222221111111111111", "positions_angstrom": [[4.386, 8.467, 13.982], [0.029, 0.477, 6.361], [3.306, 2.375, 11.748], [1.244, 1.03, 9.929], [0.359, 4.674, 5.722], [8.763, 1.604, 10.582], [9.82, 3.483, 7.744], [7.855, 1.442, 11.879], [0.684, 6.24, 7.931], [5.588, 9.526, 13.739], [0.181, 1.954, 5.709], [3.672, 9.9, 8.013], [10.069, 7.505, 10.204], [10.15, 7.222, 5.733], [4.31, 4.08, 9.553], [7.643, 7.976, 5.811], [10.307, 6.138, 9.316], [6.54, 6.491, 7.609], [8.519, 3.264, 5.441], [5.028, 10.16, 10.488], [1.107, 8.622, 11.972], [5.299, 6.483, 8.621], [2.772, 0.63, 7.412], [3.308, 8.904, 15.104], [7.271, 8.48, 16.726], [7.267, 3.893, 7.663], [9.726, 9.904, 8.882], [1.953, 4.934, 10.998], [4.418, 3.445, 8.112], [9.18, 8.419, 6.237], [9.658, 9.838, 5.562], [4.358, 3.107, 6.542], [4.987, 6.878, 5.53], [2.139, 1.494, 8.64], [5.542, 3.084, 15.532], [1.559, 10.446, 6.569], [2.421, 6.341, 11.663], [0.732, 6.16, 6.301], [6.57, 6.749, 6.02], [5.29, 7.983, 9.198], [3.713, 6.039, 6.193], [9.44, 8.628, 7.856], [3.912, 6.239, 7.797], [4.452, 2.952, 10.7], [4.259, 9.236, 9.442], [10.156, 6.567, 12.809], [8.556, 4.02, 8.618], [9.779, 0.637, 7.806], [3.6, 8.588, 12.536], [9.043, 8.784, 12.505], [2.232, 6.563, 5.8], [10.419, 1.774, 10.534], [5.394, 5.295, 9.727], [6.327, 7.167, 16.563], [8.288, 2.97, 9.818], [10.16, 7.819, 11.824], [7.074, 5.351, 5.37], [8.817, 5.601, 8.941], [6.193, 3.815, 14.206], [9.993, 3.36, 6.133], [0.462, 5.082, 10.377], [2.324, 1.136, 11.155], [3.708, 4.437, 5.845], [0.679, 10.014, 9.619], [3.584, 1.677, 6.453], [2.279, 3.667, 11.99], [7.146, 3.866, 6.039], [2.828, 4.677, 9.679], [2.932, 8.469, 10.063], [8.582, 0.01, 9.903], [2.533, 7.95, 11.527], [5.812, 2.971, 5.808], [1.213, 2.829, 18.52], [0.839, 6.814, 22.549], [7.842, 6.814, 22.542], [4.342, 0.195, 21.071], [6.091, 2.86, 22.172], [7.842, 0.197, 21.073], [6.091, 4.33, 20.779], [9.594, 6.859, 20.586], [9.591, 2.859, 22.178], [4.772, 6.892, 14.157], [1.719, 8.457, 16.242], [7.475, 2.839, 18.521], [9.813, 9.883, 17.988], [6.093, 6.858, 20.586], [9.592, 4.33, 20.788], [0.333, 5.096, 15.995], [2.495, 1.001, 16.713], [4.417, 5.546, 18.942], [9.237, 7.499, 14.421], [7.842, 5.445, 21.069], [7.838, 4.007, 22.599], [0.738, 5.709, 19.042], [0.842, 5.447, 21.074], [6.208, 5.839, 14.943], [2.174, 5.323, 16.679], [4.197, 1.701, 12.863], [0.853, 1.389, 15.714], [2.886, 1.749, 18.47], [4.716, 2.737, 18.42], [6.242, 1.742, 16.172], [2.588, 1.611, 20.589], [2.59, 9.583, 20.788], [9.701, 2.664, 18.579], [0.786, 0.176, 18.99], [0.313, 8.021, 17.88], [0.84, 0.197, 21.075], [6.093, 1.607, 20.589], [6.111, 4.307, 18.504], [2.588, 6.861, 20.591], [9.653, 1.383, 17.1], [4.342, 5.446, 21.07], [5.902, 4.423, 16.53], [4.343, 6.812, 22.545], [6.264, 9.71, 17.142], [9.59, 9.582, 20.783], [4.342, 4.005, 22.597], [4.43, 0.21, 18.938], [6.092, 9.579, 20.782], [6.255, 1.116, 18.194], [7.991, 0.268, 18.938], [9.142, 6.37, 16.198], [0.841, 1.565, 22.55], [0.765, 7.11, 15.153], [9.411, 6.479, 18.305], [2.591, 2.859, 22.175], [7.681, 6.449, 13.933], [7.84, 9.256, 22.599], [0.838, 9.257, 22.6], [7.699, 5.544, 18.975], [9.743, 4.414, 17.554], [2.571, 6.163, 18.437], [2.59, 8.11, 22.176], [4.342, 9.254, 22.599], [0.842, 4.007, 22.602], [8.264, 8.258, 18.021], [7.842, 1.564, 22.548], [3.054, 7.896, 17.728], [4.341, 1.563, 22.544], [2.592, 4.332, 20.786], [9.591, 1.61, 20.592], [6.092, 8.108, 22.172], [9.59, 8.108, 22.172], [6.382, 10.469, 15.236], [5.1, 8.343, 18.629], [3.405, 1.303, 14.541], [1.532, 0.858, 14.057], [8.117, 8.952, 15.433], [7.048, 9.805, 11.767], [3.986, 2.896, 15.412], [0.76, 3.406, 15.198], [4.297, 10.428, 12.186], [1.212, 10.485, 12.576], [0.306, 9.868, 16.128], [2.681, 4.028, 15.284], [6.231, 2.617, 12.585]]}, "run_times": ["melt and quench of 2 cells with the learned potential PET-MAD, 64 runs (157 atoms): 1,968 to 5,883 s each on 4 vCPUs (AMD EPYC, Intel Xeon).", "r²SCAN relaxation, 127 runs (157 atoms): 94 to 970 s each on 16 vCPUs (AMD EPYC, Intel Xeon).", "HSE06 single point, 4 runs (157 atoms): 369 to 795 s each on 16 vCPUs (AMD EPYC, Intel Xeon)."]}